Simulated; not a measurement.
{"fragment": "CH2C(C)C(C)CHO", "formula": "C6H3O", "face": "Ru(0001)", "about": "Part of a network of reactions for the thermal atomic layer deposition of Ru on itself. The slab was cut from the crystal at rev-vdW-DF2's lattice (a = 2.711, c = 4.276 Å), and is 6.4 Å thick, with its lowest 50% of atoms held. In rev-vdW-DF2's tests of this slab with Cl, CO and an adatom, a finer k-mesh than the energies' moved an energy of adsorption by up to 0.01 eV (0.5%), a wider cell (where the site was the same) by 0.01 eV (0.6%), and more held layers by 0.07 eV (3.3%), where the percentages are of those energies' mean size.", "method": "Plane-wave PAW DFT. rev-vdW-DF2 made the structures and vibrations, from starts that learned potentials proposed, and r²SCAN+rVV10, optB88-vdW and RPBE are single points on those structures. optB88-vdW is close kin to rev-vdW-DF2, so their agreement shows little, and RPBE has no dispersion, so it binds large fragments too weakly. A star marks what is adsorbed. Each fragment is alone in its cell on a clean face, where a film that grows is crowded and rough. Energies are electronic, with no zero-point energy unless they say so. The slab is Ru64, with its lowest 32 atoms held, in a cell of 1.02 nm² by 25 Å, with a dipole correction. Its k-mesh is 2×2 shifted for structures and 3×3 shifted for energies, which are extrapolated from a Gaussian smearing of 0.2 eV. Each energy had a search for lower electronic states. rev-vdW-DF2's also tested for a magnet, and the other methods have spin only where it found one. Free molecules and solids were relaxed in rev-vdW-DF2 too, in cells and meshes of their own, and each method has one cutoff for them and the slab. Atoms count as bonded within 1.22 times the sum of their covalent radii plus 0.1 Å, and hollows of different stacking aren't told apart. Wavenumbers are with the slab held still, so by the reduced mass the stretch of a bond to one of its atoms is too low, by up to about half where that atom is much the lighter.", "search": "The learned potential PET-MAD relaxed 64 starts, which were made by docking it at random sites. It then tried 32 changes to the lowest. Another learned potential relaxed 96 more starts. DFT relaxed 5 of the proposed structures.", "known_errors": ["Against 9 binding energies of H, O and small molecules on Ru, Rh and Ir, derived from measurements, the mean absolute error was 0.33 eV (29% of the mean size) in rev-vdW-DF2, 0.49 (43%) in r²SCAN+rVV10, 0.33 (29%) in optB88-vdW and 0.29 (25%) in RPBE. In rev-vdW-DF2, all of them were too strong. RPBE's error is mostly that of NH₃ and two alkanes, which it binds too weakly or not at all. In rev-vdW-DF2, 7 differences between them of over 0.2 eV (0.61 on average) were 25% off, and 100% had the right sign. So rev-vdW-DF2 missed our pass mark (0.2 eV and 25%, with differences under 50% off and 85% right in sign). Trends between faces are barely tested. No measured case had a halogen, a precursor or a large ligand, or was on Mo or a compound.", "A random 75 early fragments were searched again, about three times as hard and from another seed. In rev-vdW-DF2 that found a state over 0.1 eV lower (3% of a mean formation energy) in 6 of them, by at most 0.8 eV. The larger ones among them had had about 50 to 65 starts on PET-MAD, where later ones have 112."], "first_starts_that_became_something_else_on_PET-MAD": {"CH2C(C)C(C)CO* + H*": 1, "CH2C(C)CCCHO*": 1, "[C][C]12[C]([CH2])[C]1[CH]2[O]*": 1}, "formation_energy_eV": {"reaction": "6 CH4(g) + H2O(g) → CH2C(C)C(C)CHO* + 11.5 H2(g)", "rev-vdW-DF2": 6.2, "r²SCAN+rVV10": 6.86, "optB88-vdW": 6.38, "RPBE": 8.76, "range": "2.56 eV, 36% of their mean size (0.66 eV without RPBE)", "signs": "agree"}, "in_rev-vdW-DF2": {"bonded": "C to 3 Ru (×2); C to 1 Ru (×4); O to 1 Ru", "bonds_to_the_slab_Å": {"C1–Ru(s)": [1.98, 1.99, 2.14], "C2–Ru(s)": [2.15], "C3–Ru(s)": [2.3], "C6–Ru(s)": [2.22], "C7–Ru(s)": [2.03, 2.05, 2.06], "C8–Ru(s)": [2.26], "O10–Ru(s)": [2.12]}, "own_bonds_Å": {"C1–C2": 1.45, "C2–C3": 1.42, "C2–C6": 1.49, "C6–C7": 1.46, "C6–C8": 1.46, "C8–O10": 1.33}, "bader_charge_e": -1.46, "bader_charges_e": {"C1": -0.47, "C2": -0.06, "C3": -0.12, "C6": -0.05, "C7": -0.48, "C8": 0.56, "O10": -1.04}, "work_function_eV": {"clean": 5.3, "with_it": 5.0}, "d_band_centre_of_the_bonded_atoms_when_clean_eV": -1.46, "largest_move_of_a_slab_atom_Å": 0.14, "wavenumbers_cm-1": "118 219 246 278 291 324 379 453 488 503 526 551 617 658 684 746 762 817 903 991 1099 1130 1164 1253 1296 1324 1411 2948 3028 3135", "poses_and_their_eV_above_it_on_the_structures_mesh": [["C to 3 Ru (×2); C to 1 Ru (×4); O to 1 Ru", 0.0], ["C to 3 Ru (×2); C to 1 Ru (×4); O to 1 Ru", 0.04], ["C to 3 Ru (×2); C to 1 Ru (×4); O to 1 Ru", 0.17], ["C to 3 Ru (×2); C to 1 Ru (×3)", 0.17], ["C to 3 Ru (×2); C to 1 Ru; O to 1 Ru", 0.44]], "structure_Å": "C1 0.00 0.00 1.28; C2 0.46 1.13 2.08; C3 -0.49 2.16 2.33; H4 -1.51 1.85 2.56; H5 -0.16 3.12 2.73; C6 1.95 1.26 2.06; C7 2.63 0.18 1.34; C8 2.62 2.55 2.15; H9 3.63 2.57 2.57; O10 1.95 3.71 2.09; Ru(s) -1.44 -0.70 0.10; Ru(s) 1.35 -0.75 0.06; Ru(s) -0.08 1.78 0.09; Ru(s) 2.69 1.76 0.03; Ru(s) 4.05 -0.65 0.13; Ru(s) 1.37 4.06 0.09"}, "run_times": ["a search for a fragment's poses with the learned potential PET-MAD (74 atoms): 406 s on 16 vCPUs (AMD EPYC).", "relaxations with a learned potential, and not DFT (74 atoms): 13 s on one shared H100.", "rev-vdW-DF2 relaxation of a slab, 6 runs (64 to 74 atoms): 29 to 124 s each on 16 vCPUs (AMD EPYC).", "rev-vdW-DF2 single point on a slab, with a search for lower electronic states, 3 runs (64 to 74 atoms): 18 to 329 s each on 16 vCPUs (AMD EPYC).", "r²SCAN+rVV10 single point on a slab, with a search for lower electronic states, 2 runs (64 to 74 atoms): 115 to 195 s each on 16 vCPUs (AMD EPYC).", "optB88-vdW single point on a slab, with a search for lower electronic states, 2 runs (64 to 74 atoms): 35 to 57 s each on 16 vCPUs (AMD EPYC).", "RPBE single point on a slab, with a search for lower electronic states, 2 runs (64 to 74 atoms): 31 to 48 s each on 16 vCPUs (AMD EPYC).", "rev-vdW-DF2 force constants of an adsorbate by finite differences in the DFT code, 2 runs (74 atoms): 492 to 504 s each on 16 vCPUs (AMD EPYC)."]}